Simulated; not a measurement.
{"formula": "C2H3O7PU", "space_group": "P2_1/c", "property": "lattice thermal conductivity", "of": {"temperature_K": 600}, "method": {"name": "the phonons' Boltzmann equation with three-phonon, four-phonon and isotope scattering, and wave-like tunnelling between branches, on forces from r²SCAN+rVV10", "program": "The DFT code, phono3py 4.13 and FourPhonon 1.3, with our own scripts for the force constants", "known_error": "In our tests near 300 K, some in PBEsol, crystals that were too anharmonic for this method or had imaginary modes came out at 0.3 to 4 times the measured value."}, "notes": ["Wavevectors q are in the reciprocal axes of the conventional cell.", "The vibrations are calculated without spin–orbit coupling, which can shift them with such heavy atoms.", "The remaining notes are on the crystal's structure and ground state.", "Where empty 5f levels set the gap, that in r²SCAN+rVV10 can be far narrower than a hybrid functional's, and we haven't tested it against measurement.", "With spin–orbit coupling a gap in r²SCAN+rVV10 is usually too narrow, so it needn't be nearer the real one than the gap without."], "caution": "Some of these results are doubtful; see the notes after them.", "structure": {"cell": {"a": 6.679, "b": 7.118, "c": 13.97, "beta": 103.78}, "sites": [["U", "4e", 0.1452, 0.1681, 0.2375], ["H", "4e", 0.1077, 0.6228, 0.0441], ["H", "4e", 0.3433, 0.4967, 0.0683], ["H", "4e", 0.5007, 0.6293, 0.4422], ["C", "4e", 0.2717, 0.6294, 0.0812], ["C", "4e", 0.3658, 0.7084, 0.539], ["P", "4e", 0.2924, 0.6674, 0.2105], ["O", "4e", 0.0535, 0.2036, 0.1092], ["O", "4e", 0.1552, 0.6651, 0.7247], ["O", "4e", 0.1877, 0.5017, 0.2508], ["O", "4e", 0.2258, 0.1392, 0.3668], ["O", "4e", 0.379, 0.5533, 0.5787], ["O", "4e", 0.4301, 0.7547, 0.9599], ["O", "4e", 0.4846, 0.1957, 0.2362]], "relaxed_in": "r²SCAN+rVV10", "starting_structure": "a measured one from the Crystallography Open Database"}, "values": {"conductivity_W_per_m_K": null}, "ground_state": {"method": "r²SCAN+rVV10", "program": "dft", "energy_above_hull_meV_per_atom": 128, "magnetic_order": "none"}, "notes_on_the_results": {"notes": ["The conductivity isn't settled, since the calculation gives its phonons a mean width of 27.1% of their frequencies, counting none as over 100%, which is too wide for the method, whose limit is 8%. That width may be the method's error, since the crystal has stiff bonds, with phonons up to 3101 cm⁻¹, and where such bonds swing, as in a molecular ion, this method can overstate four-phonon scattering. Without four-phonon scattering, whose calculated rates are unsure once they are so high, the mean width would be 3.8%. The fitted force constants give no imaginary phonon.", "Much of the heat would pass by tunnelling between modes, which this method overestimates in a crystal of weakly bound layers, chains or molecules. The solution itself came to 1.24 W/(m K), as a mean over directions. That and the figures below may be far off, and count as no values. In our tests, crystals that were too anharmonic mostly came out at 0.4 to 0.9 times their measured conductivities, but CuI at 4 times. The force constants were fitted to the forces in 70 randomly displaced supercells, with Born charges found by perturbation theory with r²SCAN.", "By direction, the solution came to 1.29 W/(m K) along a, 1.36 along b and 1.11 along c, and its principal values are 1.07, 1.30 and 1.36. The lowest lies 11° from the normal to a and b. The lowest isn't settled, since much of it is tunnelling between modes, which this method overestimates across weakly bound layers or chains.", "The heat capacity is 2.70 MJ/(m³ K). In displacements as large as classical thermal motion's, the cubic forces are 21% of the harmonic ones. The strongest bonds set that figure, which says little of a loosely held atom. Over all the modes, most of which carry little heat, the phonons' widths are on average 27.1% of their frequencies, and would be 3.8% without four-phonon scattering. Four-phonon collisions make 51% of the scattering of those that carry the heat.", "Half of the heat is carried by phonons below 34 cm⁻¹, and nine tenths below 978, in a spectrum that reaches 3101 and whose widest gap runs from 1721 to 2874. Half is carried by free paths of over 2.8 nm, in modes that hold 0.46% of the heat capacity. Half is carried by phonons that are faster than 1.6 km/s, and half by those that live longer than 1.8 ps. These medians follow whichever modes still carry the heat, so more scattering can raise them.", "By frequency, in steps of 200 cm⁻¹ from zero, the shares of the heat are 82, 4, 3, 0, 2 and 9%. By branch, counted from the lowest at each wavevector, the first 6 carry 27, 22, 7, 4, 6 and 4%, and the other 162 together 29%.", "These are the 8 modes with the largest shares of the heat on this mesh of 75 wavevectors, each with its number of equivalent wavevectors, its frequency, speed and lifetime, and their joint share: branch 1 at q = (0, 1/5, 0), ×2, 14 cm⁻¹, 1.5 km/s, 18 ps, 7.1%; branch 2 at q = (0, 1/5, 0), ×2, 22 cm⁻¹, 2.3 km/s, 7.5 ps, 6.7%; branch 1 at q = (0, 0, 1/3), ×2, 13 cm⁻¹, 1.4 km/s, 20 ps, 5.4%; branch 2 at q = (0, 1/5, 1/3), ×4, 27 cm⁻¹, 2.1 km/s, 3.2 ps, 4.1%; branch 3 at q = (0, 0, 1/3), ×2, 20 cm⁻¹, 1.6 km/s, 9.6 ps, 3.8%; branch 2 at q = (1/5, 0, 0), ×2, 21 cm⁻¹, 2.0 km/s, 4.8 ps, 3.6%; branch 1 at q = (0, 1/5, 1/3), ×4, 24 cm⁻¹, 1.9 km/s, 3.5 ps, 3.5%; branch 1 at q = (1/5, 0, −1/3), ×2, 24 cm⁻¹, 1.9 km/s, 5.4 ps, 3.2%. The modes nearest Γ also stand for the longer waves that the mesh misses, so their shares, and those of the lowest frequencies, depend on the mesh. The four-phonon rates are sampled at random, so the lifetime and share of a mode that is scattered mostly that way can be far off.", "It would be 39% higher without four-phonon scattering, the same with one isotope of each element, and the same by relaxation times, which treat every collision as resisting the flow. Tunnelling between modes gives 85% of it, or 1.1 W/(m K), which is left out of the shares of the heat above. Our own correction for the longest sound waves, which phono3py's mesh samples poorly, gives 3% of the conductivity. In grains of 100 nm, whose walls scatter every phonon, it is 1.23 W/(m K), or 99% as much. That includes 1.1 W/(m K) of tunnelling, which was calculated again with the walls' scattering added to the modes' widths. Of the heat in those grains, tunnelling aside, half is carried below 39 cm⁻¹ and nine tenths below 992, and the lowest three branches carry 52%. Tunnelling isn't calculated again for the mean values without four-phonon scattering and with one isotope of each element, but is held at 1.1 W/(m K).", "By the fitted force constants, the lowest optical mode at Γ is 29 cm⁻¹, moving the atoms mostly along b, with 69% of its kinetic energy on U and 23% on O; and the lowest mode of the waves that double the cell, at q = (0, 0, 1/2), is 17 cm⁻¹, with 64% of its kinetic energy on U and 25% on O. Under 40 cm⁻¹ the fit can be off by tens of cm⁻¹, and can hide a weak instability. A mode can be low because its atoms are heavy, so these shares needn't show which atom is held most loosely.", "At 600 K its phonons are strongly damped. Heat then also shifts their frequencies, which is left out, and can change the value by a third or more. The widths and the four-phonon share may be too high, and the conductivity too low, since the crystal has stiff bonds, with phonons up to 3101 cm⁻¹, and where such bonds swing, as in a molecular ion, this method can overstate four-phonon scattering. Hydrogen's zero-point motion is large, and its effect on the force constants is left out. In our test, r²SCAN gave LiH 1.5 times its measured conductivity, and NaH 3 times a pressed pellet's.", "A separate calculation of its harmonic spectrum, by frozen waves, found no imaginary mode at its own wavevectors.", "The remaining notes are on the crystal's structure and ground state.", "The ground state's band edges weren't searched for again with spin–orbit coupling, so its gap with that may be too wide."]}, "run_times": {"this_property": ["Drawing of randomly displaced supercells: 8 s on 4 vCPUs (AMD EPYC).", "r²SCAN+rVV10 single point, 74 runs: from 9 s (168 atoms, 2 k-points) to 2.7 min (280 atoms, 6 k-points) on 16 vCPUs, summing to 51 min.", "r²SCAN DFPT permittivity and Born charges with their ground state (56 atoms, 24 k-points, 32-point k-mesh for the field's response in a reduced basis): 11 min on 16 vCPUs (Intel Xeon).", "phono3py and FourPhonon, phonon Boltzmann transport with three-phonon scattering and randomly sampled four-phonon processes, after a fit of force constants to given forces (56 atoms, 75 three-phonon q-points): 26 min on 32 vCPUs (Intel Xeon).", "Together these used 30 vCPU-hours."]}}